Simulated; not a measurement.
{"formula": "NbPd2Te3", "space_group": "P2_1/m", "property": "one free layer's structure and bands, and the energy to peel it off the crystal", "method": {"name": "r²SCAN+rVV10", "program": "dft", "known_error": "In our tests its exfoliation energies lay within the wide scatter of measurements for three crystals and 35% under the one measurement for a fourth, and of gapless layers only graphene has been compared, whose work function it put 0.3 eV too low."}, "notes": ["The layer's values leave out spin–orbit coupling.", "The shortest contact between the crystal's layers is Te–Te.", "The layer was relaxed with about 14 Å of vacuum between its images, keeping its symmetry, and wasn't tested for distortions or unstable vibrations. Its cell is converged to about 0.3% by its stress, with any steps made between relaxations in fixed cells.", "The space group and the ground state are the bulk crystal's, as are the sizes of the errors in the later notes, though their warnings about the method hold for the layer too."], "structure": {"free_layer": {"layer_group_in_its_standard_setting": "p2_1/m11", "cell": {"a": 3.722, "b": 11.405, "gamma": 90.0}, "columns": ["element", "x", "y", "height_Å"], "atoms": [["Pd", 0.75, 0.9672, -0.89], ["Pd", 0.75, 0.5941, -0.052], ["Pd", 0.25, 0.4059, 0.052], ["Pd", 0.25, 0.0328, 0.89], ["Nb", 0.75, 0.2049, -0.141], ["Nb", 0.25, 0.7951, 0.141], ["Te", 0.25, 0.1028, -2.032], ["Te", 0.75, 0.7546, -1.97], ["Te", 0.75, 0.3986, -1.793], ["Te", 0.25, 0.6014, 1.793], ["Te", 0.25, 0.2454, 1.97], ["Te", 0.75, 0.8972, 2.032]], "relaxed_in": "r²SCAN+rVV10"}, "bulk_crystal": {"cell": {"a": 7.653, "b": 3.798, "c": 10.478, "beta": 104.25}, "sites": [["Pd", "2e", 0.0598, 0.25, 0.4278], ["Pd", "2e", 0.6052, 0.25, 0.0893], ["Nb", "2e", 0.2117, 0.25, 0.7045], ["Te", "2e", 0.5729, 0.25, 0.8218], ["Te", "2e", 0.6975, 0.25, 0.4779], ["Te", "2e", 0.9626, 0.25, 0.1657]], "relaxed_in": "r²SCAN+rVV10", "starting_structure": "a calculated one from the Open Quantum Materials Database"}}, "values": {"exfoliation_energy_meV_per_Å2": 25.2, "exfoliation_energy_meV_per_atom": 91, "layer_band_gap_eV": 0.0, "layer_states_at_fermi_level_per_eV_per_atom": 0.3, "layer_work_function_eV": 4.92, "layer_magnetic_order": "none", "layer_thickness_between_outermost_nuclei_Å": 4.06, "layer_strain_when_freed_percent": {"least": -2.0, "greatest": 0.5}, "layer_spacing_in_the_crystal_Å": 6.85, "shortest_contact_between_layers_Å": 3.69}, "ground_state": {"method": "r²SCAN+rVV10", "program": "dft", "energy_above_hull_meV_per_atom": 13, "magnetic_order": "none"}, "run_times": {"this_property": ["r²SCAN+rVV10 single point, 13 runs (12 atoms): from 11 s (75 k-points, cell with vacuum) to 96 s (750 k-points) on 16 vCPUs, summing to 9.3 min.", "r²SCAN+rVV10 relaxation in a fixed cell, 4 runs (12 atoms, 75 k-points, cell with vacuum): from 16 s (5 steps) to 23 s (6 steps) on 16 vCPUs, summing to 78 s.", "r²SCAN+rVV10 single point with band energies (12 atoms, 75 k-points, bands at 116 k-points, cell with vacuum): 46 s on 16 vCPUs (AMD EPYC).", "Together these used 3.0 vCPU-hours."]}}